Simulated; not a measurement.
{"formula": "Rb6Si2O7", "space_group": "P2_1/c", "property": "large polarons", "method": {"name": "r²SCAN, by Fröhlich's model and Feynman's solution of it, from the band masses, the Born charges and the vibrations at Γ", "program": "dft", "known_error": "In our tests on six simple semiconductors and halides, the electrons' coupling lay within 20% of the value that follows from measurements in five (listed by Devreese, arXiv:cond-mat/0004497) and was half of it in CuCl (whose measured phonon we took from memory), and holes, edges of d or f bands and compounds of Pb, Bi or Po weren't tested."}, "notes": ["Masses are in electron masses, at the polar phonons' energy from each band edge, and α is the Fröhlich coupling. The model leaves out short-range forces, which can trap a carrier whatever its α.", "The remaining notes are on the crystal's structure and ground state.", "The gap in r²SCAN is typically 20 to 30% too narrow, by our tests."], "caution": "Some of these results are doubtful; see the notes after them.", "structure": {"cell": {"a": 6.755, "b": 9.21, "c": 11.32, "beta": 125.57}, "sites": [["Rb", "4e", 0.1089, 0.2226, 0.2239], ["Rb", "4e", 0.293, 0.5257, 0.0458], ["Rb", "4e", 0.4801, 0.1477, 0.0915], ["Si", "4e", 0.1666, 0.6316, 0.6234], ["O", "2a", 0, 0, 0], ["O", "4e", 0.0039, 0.2234, 0.4346], ["O", "4e", 0.2296, 0.5779, 0.7789], ["O", "4e", 0.4116, 0.6555, 0.6288]], "relaxed_in": "r²SCAN", "starting_structure": "a measured one from the Crystallography Open Database"}, "values": {"electron_frohlich_coupling": 3.47, "electron_polaron_binding_meV": 134, "electron_polaron_mass_m_e": 0.94, "hole_frohlich_coupling": 10.6, "hole_polaron_binding_meV": null, "hole_polaron_mass_m_e": null, "mean_longitudinal_polar_phonon_meV": 37}, "ground_state": {"method": "r²SCAN", "program": "dft", "energy_above_hull_meV_per_atom": 0, "magnetic_order": "none"}, "notes_on_the_results": {"notes": ["ε∞ is 2.58 and ε₀ is 7.76, and 1/ε∞ − 1/ε₀, as a mean over directions, is 0.257. The longitudinal polar modes that screen most lie between 19 and 119 meV. One mean stands for them only roughly.", "Electrons, at Γ: the conductivity mass is 0.44, and α uses ⟨√m⟩² = 0.44. Summed over the polar modes, α is 3.47, and with a mean phonon of 37 meV the length √(ħ/2mω) is 15.4 Å. The polaron is bound by 134 meV, and its mass is 0.94.", "Holes, at Γ: the conductivity mass is 3.8, and α uses ⟨√m⟩² = 4.1. Summed over the polar modes, α is 10.60, and with a mean phonon of 37 meV the length √(ħ/2mω) is 5.0 Å. The polaron is bound by 543 meV, and its mass is 910. By direction and band, the masses run from about 2.8 to 9.1 or more, so one mass stands for them only roughly. The polaron's binding and mass count as no value, since so strongly coupled a carrier may well trap itself and hop, which a large polaron's model doesn't describe."]}, "run_times": {"this_property": ["r²SCAN DFPT Γ-point phonons, permittivity and Born charges with their ground state (30 atoms, 16 k-points, further k-points of its own for the field's response): 81 s on 16 vCPUs (AMD EPYC).", "r²SCAN single point with band energies (30 atoms, 16 k-points, bands at 105 k-points): 24 s on 16 vCPUs (AMD EPYC).", "Together these used 28 vCPU-minutes."]}}